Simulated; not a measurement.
{"formula": "Cu3Au4Al", "space_group": "I4/mmm", "property": "electric field gradients and quadrupole couplings", "method": {"name": "r²SCAN", "program": "dft", "known_error": "These runs use's own PAW data, which differ from the ground state's."}, "notes": ["The gradients are for atoms at rest. Vzz is the tensor's principal value of largest size. A coupling is the size of eQVzz/h, for the isotope's tabulated quadrupole moment Q (Stone, IAEA, INDC(NDS)-0833, 2021). A site's number counts its element's sites in the structure's order.", "Spin–orbit coupling is left out, which can move the gradients at and beside Au. In our tests it moved some heavy elements' by next to nothing, and Bi's in Bi₂Se₃ by over half."], "caution": "Some of these results are doubtful; see the notes after them.", "values": {"sites": {"Cu1": {"Vzz_1e21_V_per_m2": -1.14, "asymmetry": 0.0, "isotope": "63Cu", "quadrupole_coupling_size_MHz": 6.06, "highest_NQR_line_MHz": 3.03}, "Cu2": {"Vzz_1e21_V_per_m2": null}, "Au": {"Vzz_1e21_V_per_m2": -5.99, "asymmetry": 0.53, "Vzz_axis": "at right angles to c", "isotope": "197Au", "quadrupole_coupling_size_MHz": 79.2, "highest_NQR_line_MHz": 41.4}, "Al": {"Vzz_1e21_V_per_m2": 0.06, "asymmetry": 0.0, "isotope": "27Al", "quadrupole_coupling_size_MHz": 0.211, "highest_NQR_line_MHz": 0.063}}}, "structure": {"cell": {"a": 4.245, "c": 13.149}, "sites": [["Cu", "2a", 0, 0, 0], ["Cu", "4e", 0, 0, 0.2491], ["Au", "8g", 0, 0.5, 0.1249], ["Al", "2b", 0, 0, 0.5]], "relaxed_in": "r²SCAN", "starting_structure": "a calculated one from the Alexandria database"}, "ground_state": {"method": "r²SCAN", "program": "dft", "energy_above_hull_meV_per_atom": 0, "magnetic_order": "none"}, "notes_on_the_results": {"notes": ["In 10²¹ V/m², Vzz comes out as +0.26 (asymmetry 0.00) at Cu2. That isn't given as a value, since it changes much with the k-points.", "At Au, a coarser mesh of k-points changes the gradient by 5%.", "By Löwdin's projections in the DFT code, Au's d orbitals hold 9.71 electrons, and dxy + dx²−y² − (dxz + dyz)/2 − dz² is −0.03, with z along the axis of Vzz. These counts move charge from anions to cations, so they compare only between sites with like neighbours, and to about 0.03 electron. A positive imbalance makes Vzz more positive, but uneven p orbitals, which aren't counted, often outweigh it.", "The gradient at Au is less sure than the known error says. Those of linear gold(I) were 11 to 38% too small, and those of square-planar gold(III) up to 1.9 mm/s off, most of all where the measured one is near zero.", "At Cu1 and Al, a coarser mesh of k-points may change the gradient by up to a quarter, or by 0.04 × 10²¹ V/m² where it is small."]}, "run_times": {"this_property": ["r²SCAN single point with electric field gradients (8 atoms, 4,000 k-points): 78 s on 4 vCPUs (Intel Xeon).", "r²SCAN single point with electric field gradients on a coarser k-mesh as a check (8 atoms, 1,728 k-points): 34 s on 4 vCPUs (Intel Xeon).", "r²SCAN single point (8 atoms, 800 k-points): 27 s on 4 vCPUs (AMD EPYC).", "Together these used 9.3 vCPU-minutes."]}}